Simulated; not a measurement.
{"formula": "Co2TiSi", "space_group": "Fm-3m", "property": "relaxed structure and ground state", "method": {"name": "revPBE+D3", "program": "dft", "in_general": "The crystal is relaxed with density functional theory in a plane-wave PAW code, using revPBE+D3, with spin. That is revPBE, a GGA functional, with the D3(BJ) correction for dispersion forces. DFT starts from a learned potential's guess (PET-MAD or PET-OMat) where that lies near the starting structure, and from the starting structure too where the guess goes far. A few collinear magnetic orders are tried wherever a moment survives, and the relaxation keeps the starting symmetry unless such an order lowers it. All this is at 0 K, for perfectly ordered crystals, without zero-point energy, spin–orbit coupling or a Hubbard U."}, "structure": {"cell": {"a": 5.65}, "sites": [["Co", "8c", 0.25, 0.25, 0.25], ["Ti", "4a", 0, 0, 0], ["Si", "4b", 0.5, 0.5, 0.5]], "relaxed_in": "revPBE+D3", "starting_structure": "a calculated one from the Materials Project", "before_relaxation": {"space_group": "Fm-3m", "cell": {"a": 5.716}, "sites": [["Co", "8c", 0.25, 0.25, 0.25], ["Ti", "4a", 0, 0, 0], ["Si", "4b", 0.5, 0.5, 0.5]]}}, "values": {"volume_Å3_per_atom": 11.27, "density_g_per_cm3": 7.14, "formation_energy_eV_per_atom": -0.813, "band_gap_eV": 0.0, "magnetic_order": "ferromagnetic", "net_spin_moment_μB_per_formula_unit": 2.0, "largest_atomic_spin_moment_μB": 1.0}, "notes_on_the_results": {"notes": ["Relaxed Co₂TiSi: space group Fm-3m, 4 atoms in the primitive cell, 11.27 Å³ per atom, 7.14 g/cm³", "Neighbours: Co has 4 Ti at 2.45 Å, 4 Si at 2.45 Å and 6 Co at 2.82 Å. Ti has 8 Co at 2.45 Å and 6 Si at 2.82 Å. Si has 8 Co at 2.45 Å and 6 Ti at 2.82 Å. The shortest Ti–Ti distance is 4.00 Å and Si–Si 4.00 Å.", "Formation energy: −0.813 eV per atom, from ferromagnetic hcp Co (space group P6_3/mmc), ω-Ti (space group P6/mmm; revPBE+D3 puts this form 19 meV per atom lower than hcp Ti) and Si (space group Fd-3m).", "Magnetism: ferromagnetic, with a net moment of 2.00 μB per formula unit (μ₀M = 0.517 T). The moments within atomic spheres, whose radii are about 0.4 of each atom's shortest bond and so grow with it, are Co 1.00 μB.", "This is the lowest state found from eight collinear starts. On the structure relaxed from parallel spins, rougher runs with fewer k-points give the states these energies in meV per Co, by the share of Co–Co pairs that are opposed: parallel, 0; 1/6 at 2.82 Å, +41; half at 2.82 Å (0.6 μB on Co), +58; 1/3 at 2.82 Å (0.7 μB on Co), +75. With each relaxed and with the full k-points, the best other state of short period lies 57 meV per Co higher. An order that turns over less often, as with two layers up and two down, or unevenly, as with one spin in four, lies closer to parallel spins, at +35 meV per Co with the full k-points, but isn't counted as the best other state. The list leaves out further states, from +78 up.", "Band gap (revPBE+D3): none, so it is a metal. Its electrons could fill whole bands, but these overlap the next by at least 0.72 eV. The density of states at the Fermi level, averaged over about 0.1 eV, is 0.25 per eV per atom. Its spin polarisation is 95%, in favour of the majority spin. It is a half-metal: the minority spin has a gap of 0.86 eV, with the Fermi level 0.73 eV above the gap's lower edge. But the average reaches an edge of that gap, so the polarisation isn't a half-metal's 100% in the other spin, and the crystal may only be near one."]}, "run_times": {"this_calculation": ["revPBE+D3 single point, 10 runs: from 3 s (4 atoms, 9×9×9 k-mesh, spin-polarised, light settings) to 42 s (16 atoms, 486 k-points, spin-polarised) on 4 vCPUs, summing to 2.0 min.", "revPBE+D3 relaxation, 3 runs (spin-polarised): from 9 s (4 atoms, 9×9×9 k-mesh, 5 steps) to 26 s (8 atoms, 400 k-points, 6 steps) on 4 vCPUs, summing to 44 s.", "revPBE+D3 relaxation, 2 runs (spin-polarised, 5 steps): 7 s (8 atoms, 972 k-points) and 10 s (16 atoms, 200 k-points) on 16 vCPUs (AMD EPYC).", "revPBE+D3 single point, 3 runs (spin-polarised, light settings): from 3 s to 22 s (both of those: 4 atoms, 9×9×9 k-mesh) on 4 vCPUs, summing to 45 s.", "revPBE+D3 single point with band energies, 2 runs (4 atoms, 17×17×17 k-mesh, spin-polarised): 7 s (bands at 11 k-points) and 13 s (bands at 177 k-points) on 4 vCPUs (Intel Xeon).", "s-dftd3, D3 dispersion energies at several volumes (4 atoms): 1 s on 4 vCPUs (Intel Xeon).", "Together these used 20 vCPU-minutes."]}}